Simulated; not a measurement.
{"material": "amorphous Sr₀.₉Si₀.₁O₁.₁ on GaN", "family": "amorphous insulators on GaN and silicon carbide", "design": {"channel": "GaN", "host": "Sr", "guest": "Si", "share": 0.1, "nitrogen": 0}, "what": "one periodic stack of amorphous Sr₀.₉Si₀.₁O₁.₁ and GaN(0001), with two interfaces", "formula": "Ga120Sr46H18N120O65Si5", "method": "Quenched from the melt with the learned potential PET-MAD, and partly relaxed in r²SCAN with the channel's inner planes held. The barriers use this stack's line-up, HSE06 edges for the channel, and dielectric-dependent PBE0 edges for the vibrating glass. The channel is two mirrored halves, whose backs are capped with hydrogen and face each other across a gap.", "check_against_measurements": {"summary": "Barriers for holes were compared with 18 photoemission values from three groups, mostly of simple oxides on GaN. A change of insulator within one group's values was 0.63 eV off, against 1.03 eV for predicting no change, but among the metal oxides alone it was hardly better than predicting no change. Barriers for electrons failed the same check (1.6 eV off, no better than no change), and oxynitrides, the interface's own dipole and the other properties are unchecked.", "properties": {"barrier for holes": {"bar": "missed, with an error in a change of 0.63 eV, where 0.5 was allowed and predicting no change gives 1.03", "least_change_taken_as_resolved": "0.65 eV"}}, "failed": {"barrier for electrons": "an error in a change of 1.63 eV, against a bar of 0.50 and 1.60 for predicting no change"}}, "known_limit": "Against 12 measured cases on GaN and SiC, ten of this method's conduction edges were within about 0.8 eV, as often high as low. MgO's was about 3 eV too low, and that of an oxide of Al and Ti 1.5 eV too high. So a change in the barrier for electrons between insulators was no better than predicting none.", "caveats": ["By our own rule, a cell is partly crystallised if its cations' strongest Bragg peak is over half a perfect crystal's. Glassy ones have 0.15 to 0.4 of it, and some lie between.", "The hybrid's gaps of these glasses can miss those of real films by about 2 eV either way. Silica's is 9.9 eV against a measured 8.9 (Afanas'ev and Stesmans, 2000), and MgO's barriers on GaN are 2.3 eV for holes and 0.1 for electrons, against a measured 1.2 and 2.8 (Supardan and colleagues, 2019)."], "quench_ps": 13.8, "partly_crystallised": false, "strongest_bragg_peak_of_the_cations": 0.27, "barriers_ev": {"electrons": 0.934, "holes": 0.63}, "r2scan_gap_at_one_k_point_ev": 1.956, "largest_force_left_ev_angstrom": 0.13, "structure_from_learned_potential": {"lattice_angstrom": [[9.567, 5.524, 0.0], [-9.567, 5.524, 0.0], [0.0, 0.0, 52.44]], "sites_fractional": [["Ga", 0.0226, 0.5044, 0.5327], ["Ga", 0.1524, 0.8256, 0.5369], ["Ga", 0.0039, 0.0088, 0.536], ["Ga", 0.1703, 0.354, 0.5299], ["Ga", 0.3206, 0.6535, 0.5324], ["Ga", 0.3364, 0.1744, 0.5372], ["Ga", 0.4986, 0.4984, 0.535], ["Ga", 0.6711, 0.8342, 0.5386], ["Ga", 0.49, 0.9912, 0.5375], ["Ga", 0.6743, 0.3341, 0.5391], ["Ga", 0.8367, 0.6656, 0.5277], ["Ga", 0.8434, 0.1731, 0.5377], ["N", 0.1701, 0.6775, 0.5205], ["N", 0.3242, 0.998, 0.5249], ["N", 0.1706, 0.1798, 0.5236], ["N", 0.3419, 0.5043, 0.5192], ["N", 0.4974, 0.8254, 0.5248], ["N", 0.5087, 0.3352, 0.5237], ["N", 0.6688, 0.6672, 0.5234], ["N", 0.8333, 0.0016, 0.524], ["N", 0.6658, 0.1622, 0.5257], ["N", 0.845, 0.5004, 0.5238], ["N", 0.9982, 0.839, 0.5219], ["N", 0.9956, 0.3317, 0.5201], ["Ga", 0.1672, 0.6689, 0.4842], ["Ga", 0.3324, 0.9998, 0.487], ["Ga", 0.1678, 0.1678, 0.4859], ["Ga", 0.335, 0.5008, 0.4834], ["Ga", 0.5005, 0.8331, 0.4866], ["Ga", 0.5012, 0.3329, 0.4865], ["Ga", 0.6646, 0.6673, 0.4853], ["Ga", 0.8331, 0.0004, 0.4867], ["Ga", 0.6666, 0.1658, 0.4874], ["Ga", 0.8336, 0.4969, 0.4853], ["Ga", 0.0022, 0.8362, 0.4847], ["Ga", 0.9979, 0.3316, 0.4838], ["N", 0.0, 0.5, 0.4733], ["N", 0.1667, 0.8333, 0.4733], ["N", 0.0, 0.0, 0.4733], ["N", 0.1667, 0.3333, 0.4733], ["N", 0.3333, 0.6667, 0.4733], ["N", 0.3333, 0.1667, 0.4733], ["N", 0.5, 0.5, 0.4733], ["N", 0.6667, 0.8333, 0.4733], ["N", 0.5, 0.0, 0.4733], ["N", 0.6667, 0.3333, 0.4733], ["N", 0.8333, 0.6667, 0.4733], ["N", 0.8333, 0.1667, 0.4733], ["Ga", 0.0, 0.5, 0.436], ["Ga", 0.1667, 0.8333, 0.436], ["Ga", 0.0, 0.0, 0.436], ["Ga", 0.1667, 0.3333, 0.436], ["Ga", 0.3333, 0.6667, 0.436], ["Ga", 0.3333, 0.1667, 0.436], ["Ga", 0.5, 0.5, 0.436], ["Ga", 0.6667, 0.8333, 0.436], ["Ga", 0.5, 0.0, 0.436], ["Ga", 0.6667, 0.3333, 0.436], ["Ga", 0.8333, 0.6667, 0.436], ["Ga", 0.8333, 0.1667, 0.436], ["N", 0.1667, 0.6667, 0.4238], ["N", 0.3333, 1.0, 0.4238], ["N", 0.1667, 0.1667, 0.4238], ["N", 0.3333, 0.5, 0.4238], ["N", 0.5, 0.8333, 0.4238], ["N", 0.5, 0.3333, 0.4238], ["N", 0.6667, 0.6667, 0.4238], ["N", 0.8333, 1.0, 0.4238], ["N", 0.6667, 0.1667, 0.4238], ["N", 0.8333, 0.5, 0.4238], ["N", 0.0, 0.8333, 0.4238], ["N", 1.0, 0.3333, 0.4238], ["Ga", 0.1667, 0.6667, 0.3865], ["Ga", 0.3333, 1.0, 0.3865], ["Ga", 0.1667, 0.1667, 0.3865], ["Ga", 0.3333, 0.5, 0.3865], ["Ga", 0.5, 0.8333, 0.3865], ["Ga", 0.5, 0.3333, 0.3865], ["Ga", 0.6667, 0.6667, 0.3865], ["Ga", 0.8333, 1.0, 0.3865], ["Ga", 0.6667, 0.1667, 0.3865], ["Ga", 0.8333, 0.5, 0.3865], ["Ga", 0.0, 0.8333, 0.3865], ["Ga", 1.0, 0.3333, 0.3865], ["N", 0.0, 0.5, 0.3743], ["N", 0.1667, 0.8333, 0.3743], ["N", 0.0, 0.0, 0.3743], ["N", 0.1667, 0.3333, 0.3743], ["N", 0.3333, 0.6667, 0.3743], ["N", 0.3333, 0.1667, 0.3743], ["N", 0.5, 0.5, 0.3743], ["N", 0.6667, 0.8333, 0.3743], ["N", 0.5, 0.0, 0.3743], ["N", 0.6667, 0.3333, 0.3743], ["N", 0.8333, 0.6667, 0.3743], ["N", 0.8333, 0.1667, 0.3743], ["Ga", 0.0, 0.5, 0.3369], ["Ga", 0.1667, 0.8333, 0.3369], ["Ga", 0.0, 0.0, 0.3369], ["Ga", 0.1667, 0.3333, 0.3369], ["Ga", 0.3333, 0.6667, 0.3369], ["Ga", 0.3333, 0.1667, 0.3369], ["Ga", 0.5, 0.5, 0.3369], ["Ga", 0.6667, 0.8333, 0.3369], ["Ga", 0.5, 0.0, 0.3369], ["Ga", 0.6667, 0.3333, 0.3369], ["Ga", 0.8333, 0.6667, 0.3369], ["Ga", 0.8333, 0.1667, 0.3369], ["N", 0.1667, 0.6667, 0.3247], ["N", 0.3333, 1.0, 0.3247], ["N", 0.1667, 0.1667, 0.3247], ["N", 0.3333, 0.5, 0.3247], ["N", 0.5, 0.8333, 0.3247], ["N", 0.5, 0.3333, 0.3247], ["N", 0.6667, 0.6667, 0.3247], ["N", 0.8333, 1.0, 0.3247], ["N", 0.6667, 0.1667, 0.3247], ["N", 0.8333, 0.5, 0.3247], ["N", 0.0, 0.8333, 0.3247], ["N", 1.0, 0.3333, 0.3247], ["H", 0.3333, 1.0, 0.3053], ["H", 0.1667, 0.1667, 0.3053], ["H", 0.3333, 0.5, 0.3053], ["H", 0.5, 0.8333, 0.3053], ["H", 0.6667, 0.6667, 0.3053], ["H", 0.6667, 0.1667, 0.3053], ["H", 0.8333, 0.5, 0.3053], ["H", 0.0, 0.8333, 0.3053], ["H", 1.0, 0.3333, 0.3053], ["Ga", 0.995, 0.4985, 0.9955], ["Ga", 0.1636, 0.8287, 0.9986], ["Ga", 0.0108, 0.0062, 0.001], ["Ga", 0.1692, 0.3396, 0.9983], ["Ga", 0.3464, 0.6719, 0.9988], ["Ga", 0.3427, 0.1665, 0.9977], ["Ga", 0.5042, 0.4988, 0.9952], ["Ga", 0.6756, 0.8589, 0.0022], ["Ga", 0.4971, 0.9968, 0.0102], ["Ga", 0.6697, 0.33, 0.9987], ["Ga", 0.8339, 0.6755, 0.0002], ["Ga", 0.8148, 0.1455, 0.0027], ["N", 0.1687, 0.6628, 0.0097], ["N", 0.3276, 0.9942, 0.0126], ["N", 0.1773, 0.1741, 0.0111], ["N", 0.3397, 0.5021, 0.011], ["N", 0.5027, 0.834, 0.0153], ["N", 0.506, 0.3358, 0.011], ["N", 0.6652, 0.6771, 0.0099], ["N", 0.8485, 0.0032, 0.0154], ["N", 0.663, 0.1652, 0.0151], ["N", 0.8337, 0.5054, 0.0107], ["N", 0.004, 0.8354, 0.0128], ["N", 0.9887, 0.3263, 0.0097], ["Ga", 0.1666, 0.6656, 0.048], ["Ga", 0.329, 0.9995, 0.0504], ["Ga", 0.1685, 0.1686, 0.0487], ["Ga", 0.335, 0.4999, 0.0483], ["Ga", 0.4997, 0.8303, 0.0518], ["Ga", 0.5009, 0.3344, 0.0483], ["Ga", 0.6654, 0.6666, 0.0484], ["Ga", 0.8357, 0.0001, 0.0514], ["Ga", 0.6686, 0.1696, 0.0516], ["Ga", 0.8342, 0.5008, 0.0484], ["Ga", 0.0002, 0.8334, 0.0496], ["Ga", 0.9996, 0.3336, 0.0482], ["N", 0.0, 0.5, 0.0617], ["N", 0.1667, 0.8333, 0.0617], ["N", 0.0, 0.0, 0.0617], ["N", 0.1667, 0.3333, 0.0617], ["N", 0.3333, 0.6667, 0.0617], ["N", 0.3333, 0.1667, 0.0617], ["N", 0.5, 0.5, 0.0617], ["N", 0.6667, 0.8333, 0.0617], ["N", 0.5, 0.0, 0.0617], ["N", 0.6667, 0.3333, 0.0617], ["N", 0.8333, 0.6667, 0.0617], ["N", 0.8333, 0.1667, 0.0617], ["Ga", 0.0, 0.5, 0.0991], ["Ga", 0.1667, 0.8333, 0.0991], ["Ga", 0.0, 0.0, 0.0991], ["Ga", 0.1667, 0.3333, 0.0991], ["Ga", 0.3333, 0.6667, 0.0991], ["Ga", 0.3333, 0.1667, 0.0991], ["Ga", 0.5, 0.5, 0.0991], ["Ga", 0.6667, 0.8333, 0.0991], ["Ga", 0.5, 0.0, 0.0991], ["Ga", 0.6667, 0.3333, 0.0991], ["Ga", 0.8333, 0.6667, 0.0991], ["Ga", 0.8333, 0.1667, 0.0991], ["N", 0.1667, 0.6667, 0.1113], ["N", 0.3333, 1.0, 0.1113], ["N", 0.1667, 0.1667, 0.1113], ["N", 0.3333, 0.5, 0.1113], ["N", 0.5, 0.8333, 0.1113], ["N", 0.5, 0.3333, 0.1113], ["N", 0.6667, 0.6667, 0.1113], ["N", 0.8333, 1.0, 0.1113], ["N", 0.6667, 0.1667, 0.1113], ["N", 0.8333, 0.5, 0.1113], ["N", 0.0, 0.8333, 0.1113], ["N", 1.0, 0.3333, 0.1113], ["Ga", 0.1667, 0.6667, 0.1486], ["Ga", 0.3333, 1.0, 0.1486], ["Ga", 0.1667, 0.1667, 0.1486], ["Ga", 0.3333, 0.5, 0.1486], ["Ga", 0.5, 0.8333, 0.1486], ["Ga", 0.5, 0.3333, 0.1486], ["Ga", 0.6667, 0.6667, 0.1486], ["Ga", 0.8333, 1.0, 0.1486], ["Ga", 0.6667, 0.1667, 0.1486], ["Ga", 0.8333, 0.5, 0.1486], ["Ga", 0.0, 0.8333, 0.1486], ["Ga", 1.0, 0.3333, 0.1486], ["N", 0.0, 0.5, 0.1608], ["N", 0.1667, 0.8333, 0.1608], ["N", 0.0, 0.0, 0.1608], ["N", 0.1667, 0.3333, 0.1608], ["N", 0.3333, 0.6667, 0.1608], ["N", 0.3333, 0.1667, 0.1608], ["N", 0.5, 0.5, 0.1608], ["N", 0.6667, 0.8333, 0.1608], ["N", 0.5, 0.0, 0.1608], ["N", 0.6667, 0.3333, 0.1608], ["N", 0.8333, 0.6667, 0.1608], ["N", 0.8333, 0.1667, 0.1608], ["Ga", 0.0, 0.5, 0.1981], ["Ga", 0.1667, 0.8333, 0.1981], ["Ga", 0.0, 0.0, 0.1981], ["Ga", 0.1667, 0.3333, 0.1981], ["Ga", 0.3333, 0.6667, 0.1981], ["Ga", 0.3333, 0.1667, 0.1981], ["Ga", 0.5, 0.5, 0.1981], ["Ga", 0.6667, 0.8333, 0.1981], ["Ga", 0.5, 0.0, 0.1981], ["Ga", 0.6667, 0.3333, 0.1981], ["Ga", 0.8333, 0.6667, 0.1981], ["Ga", 0.8333, 0.1667, 0.1981], ["N", 0.1667, 0.6667, 0.2103], ["N", 0.3333, 1.0, 0.2103], ["N", 0.1667, 0.1667, 0.2103], ["N", 0.3333, 0.5, 0.2103], ["N", 0.5, 0.8333, 0.2103], ["N", 0.5, 0.3333, 0.2103], ["N", 0.6667, 0.6667, 0.2103], ["N", 0.8333, 1.0, 0.2103], ["N", 0.6667, 0.1667, 0.2103], ["N", 0.8333, 0.5, 0.2103], ["N", 0.0, 0.8333, 0.2103], ["N", 1.0, 0.3333, 0.2103], ["H", 0.3333, 1.0, 0.2298], ["H", 0.1667, 0.1667, 0.2298], ["H", 0.3333, 0.5, 0.2298], ["H", 0.5, 0.8333, 0.2298], ["H", 0.6667, 0.6667, 0.2298], ["H", 0.6667, 0.1667, 0.2298], ["H", 0.8333, 0.5, 0.2298], ["H", 0.0, 0.8333, 0.2298], ["H", 1.0, 0.3333, 0.2298], ["O", 0.8254, 0.6094, 0.6193], ["Sr", 0.5745, 0.9331, 0.8863], ["Sr", 0.334, 0.0107, 0.6949], ["O", 0.1221, 0.8014, 0.8602], ["Sr", 0.6232, 0.7434, 0.9468], ["O", 0.0733, 0.4444, 0.8576], ["O", 0.7656, 0.4764, 0.8924], ["Sr", 0.9613, 0.2994, 0.6481], ["O", 0.9022, 0.2108, 0.5712], ["O", 0.3259, 0.7641, 0.812], ["Sr", 0.7706, 0.4915, 0.9405], ["O", 0.8428, 0.7497, 0.6896], ["O", 0.7215, 0.5942, 0.83], ["O", 0.6912, 0.8827, 0.6626], ["Sr", 0.0949, 0.7633, 0.7314], ["O", 0.1719, 0.743, 0.6905], ["O", 0.1026, 0.941, 0.6306], ["O", 0.5153, 0.8549, 0.6249], ["O", 0.6427, 0.1463, 0.911], ["Si", 0.2085, 0.1025, 0.6394], ["Sr", 0.1415, 0.067, 0.7766], ["O", 0.4583, 0.5029, 0.5679], ["O", 0.3279, 0.7749, 0.9036], ["O", 0.0268, 0.2472, 0.9111], ["Sr", 0.8112, 0.0871, 0.767], ["O", 0.4939, 0.1181, 0.8508], ["Sr", 0.1986, 0.9002, 0.9017], ["O", 0.9877, 0.8499, 0.9234], ["O", 0.6915, 0.819, 0.9046], ["Sr", 0.682, 0.0472, 0.5917], ["O", 0.2606, 0.1436, 0.8972], ["Sr", 0.6745, 0.6572, 0.6441], ["O", 0.9709, 0.1872, 0.6875], ["O", 0.2166, 0.2149, 0.8253], ["Sr", 0.1439, 0.2434, 0.5852], ["O", 0.7026, 0.2888, 0.9667], ["Sr", 0.9249, 0.0063, 0.8974], ["Sr", 0.9317, 0.5906, 0.842], ["O", 0.4688, 0.6289, 0.8026], ["Sr", 0.2148, 0.6202, 0.9402], ["O", 0.7115, 0.3688, 0.573], ["O", 0.8304, 0.1058, 0.8608], ["O", 0.9248, 0.5258, 0.7356], ["Sr", 0.3416, 0.3883, 0.6584], ["O", 0.1299, 0.8268, 0.9632], ["Si", 0.4803, 0.7712, 0.8139], ["O", 0.0341, 0.2863, 0.7456], ["O", 0.5185, 0.806, 0.8437], ["Sr", 0.5243, 0.38, 0.5956], ["O", 0.8481, 0.2497, 0.8], ["Sr", 0.9268, 0.2525, 0.9503], ["Sr", 0.1588, 0.23, 0.715], ["Sr", 0.2148, 0.3106, 0.8763], ["O", 0.1339, 0.0103, 0.7307], ["O", 0.0378, 0.0151, 0.5699], ["O", 0.6859, 0.8347, 0.5736], ["Sr", 0.258, 0.6818, 0.8602], ["Sr", 0.3016, 0.6923, 0.6593], ["O", 0.3375, 0.19, 0.5717], ["Si", 0.6036, 0.9501, 0.6489], ["Sr", 0.9685, 0.6435, 0.6594], ["O", 0.1651, 0.3576, 0.964], ["Sr", 0.0477, 0.4512, 0.7067], ["O", 0.4616, 0.9558, 0.5716], ["O", 0.307, 0.524, 0.6906], ["O", 0.4548, 0.4436, 0.87], ["O", 0.0574, 0.6465, 0.8015], ["O", 0.368, 0.1425, 0.9644], ["Sr", 0.2722, 0.2515, 0.9405], ["O", 0.0909, 0.5415, 0.633], ["Sr", 0.8971, 0.8116, 0.5908], ["Sr", 0.5711, 0.6688, 0.6997], ["Sr", 0.6799, 0.6333, 0.8756], ["O", 0.9873, 0.4984, 0.9602], ["O", 0.8495, 0.718, 0.9647], ["O", 0.4975, 0.9529, 0.6704], ["Sr", 0.6577, 0.0859, 0.8279], ["Sr", 0.9941, 0.4501, 0.7723], ["Sr", 0.7298, 0.7128, 0.7916], ["O", 0.2188, 0.1156, 0.6709], ["Si", 0.2097, 0.767, 0.7917], ["O", 0.1727, 0.5071, 0.557], ["Si", 0.9997, 0.8504, 0.9538], ["O", 0.7137, 0.1127, 0.6397], ["O", 0.1341, 0.1962, 0.6312], ["Sr", 0.7105, 0.4596, 0.7129], ["O", 0.5639, 0.206, 0.7028], ["Sr", 0.0102, 0.2496, 0.8292], ["O", 0.7116, 0.0031, 0.9749], ["O", 0.226, 0.9212, 0.793], ["Sr", 0.5337, 0.0686, 0.9501], ["Sr", 0.9544, 0.5224, 0.5934], ["O", 0.5741, 0.4736, 0.6747], ["O", 0.5336, 0.5, 0.9605], ["Sr", 0.2759, 0.9748, 0.5919], ["Sr", 0.4628, 0.4285, 0.8258], ["O", 0.4579, 0.5333, 0.624], ["Sr", 0.6105, 0.2777, 0.6594], ["O", 0.3688, 0.1712, 0.6287], ["O", 0.9024, 0.9354, 0.7762], ["Sr", 0.4809, 0.7466, 0.7559], ["O", 0.6691, 0.9294, 0.7307], ["O", 0.4095, 0.7281, 0.9662], ["O", 0.5913, 0.8946, 0.7947], ["O", 0.0797, 0.7582, 0.5696], ["Sr", 0.8498, 0.862, 0.7314], ["Sr", 0.7152, 0.1045, 0.6995], ["Sr", 0.9464, 0.9748, 0.6687], ["Sr", 0.5246, 0.2623, 0.886], ["O", 0.2412, 0.7255, 0.7634], ["O", 0.6345, 0.6457, 0.7434], ["Sr", 0.2598, 0.0188, 0.8373], ["Sr", 0.8703, 0.306, 0.887], ["O", 0.8528, 0.4002, 0.6763], ["Sr", 0.4407, 0.6743, 0.5917], ["O", 0.0144, 0.9963, 0.9653]]}, "structure_after_r2scan": {"lattice_angstrom": [[9.567, 5.524, 0.0], [-9.567, 5.524, 0.0], [0.0, 0.0, 52.44]], "sites_fractional": [["Ga", 0.0208, 0.5035, 0.5337], ["Ga", 0.1502, 0.8228, 0.5369], ["Ga", 0.0023, 0.0057, 0.5363], ["Ga", 0.1703, 0.3538, 0.531], ["Ga", 0.3208, 0.6533, 0.5319], ["Ga", 0.3333, 0.174, 0.5374], ["Ga", 0.5019, 0.5014, 0.5351], ["Ga", 0.6675, 0.8353, 0.5388], ["Ga", 0.4839, 0.9902, 0.5369], ["Ga", 0.6696, 0.3302, 0.5391], ["Ga", 0.8379, 0.6663, 0.5287], ["Ga", 0.8408, 0.1708, 0.5375], ["N", 0.1683, 0.6745, 0.5207], ["N", 0.32, 0.9978, 0.5244], ["N", 0.1675, 0.1784, 0.5238], ["N", 0.342, 0.503, 0.5195], ["N", 0.4953, 0.826, 0.5245], ["N", 0.5065, 0.3349, 0.5239], ["N", 0.6711, 0.6703, 0.5234], ["N", 0.8325, 0.0004, 0.524], ["N", 0.6631, 0.1601, 0.5255], ["N", 0.8423, 0.4985, 0.5246], ["N", 0.9984, 0.8385, 0.5217], ["N", 0.9956, 0.3319, 0.5206], ["Ga", 0.1669, 0.6686, 0.4843], ["Ga", 0.3313, 0.9998, 0.4869], ["Ga", 0.1673, 0.1679, 0.4862], ["Ga", 0.3349, 0.5003, 0.4836], ["Ga", 0.5004, 0.8332, 0.4866], ["Ga", 0.5009, 0.3328, 0.4867], ["Ga", 0.6654, 0.6679, 0.4856], ["Ga", 0.8331, 0.0001, 0.4868], ["Ga", 0.6662, 0.1654, 0.4874], ["Ga", 0.8336, 0.4969, 0.4857], ["Ga", 0.002, 0.8361, 0.4849], ["Ga", 0.9981, 0.3318, 0.4843], ["N", 0.0, 0.5, 0.4733], ["N", 0.1667, 0.8333, 0.4733], ["N", 0.0, 0.0, 0.4733], ["N", 0.1667, 0.3333, 0.4733], ["N", 0.3333, 0.6667, 0.4733], ["N", 0.3333, 0.1667, 0.4733], ["N", 0.5, 0.5, 0.4733], ["N", 0.6667, 0.8333, 0.4733], ["N", 0.5, 0.0, 0.4733], ["N", 0.6667, 0.3333, 0.4733], ["N", 0.8333, 0.6667, 0.4733], ["N", 0.8333, 0.1667, 0.4733], ["Ga", 0.0, 0.5, 0.436], ["Ga", 0.1667, 0.8333, 0.436], ["Ga", 0.0, 0.0, 0.436], ["Ga", 0.1667, 0.3333, 0.436], ["Ga", 0.3333, 0.6667, 0.436], ["Ga", 0.3333, 0.1667, 0.436], ["Ga", 0.5, 0.5, 0.436], ["Ga", 0.6667, 0.8333, 0.436], ["Ga", 0.5, 0.0, 0.436], ["Ga", 0.6667, 0.3333, 0.436], ["Ga", 0.8333, 0.6667, 0.436], ["Ga", 0.8333, 0.1667, 0.436], ["N", 0.1667, 0.6667, 0.4238], ["N", 0.3333, 1.0, 0.4238], ["N", 0.1667, 0.1667, 0.4238], ["N", 0.3333, 0.5, 0.4238], ["N", 0.5, 0.8333, 0.4238], ["N", 0.5, 0.3333, 0.4238], ["N", 0.6667, 0.6667, 0.4238], ["N", 0.8333, 1.0, 0.4238], ["N", 0.6667, 0.1667, 0.4238], ["N", 0.8333, 0.5, 0.4238], ["N", 0.0, 0.8333, 0.4238], ["N", 1.0, 0.3333, 0.4238], ["Ga", 0.1667, 0.6667, 0.3865], ["Ga", 0.3333, 1.0, 0.3865], ["Ga", 0.1667, 0.1667, 0.3865], ["Ga", 0.3333, 0.5, 0.3865], ["Ga", 0.5, 0.8333, 0.3865], ["Ga", 0.5, 0.3333, 0.3865], ["Ga", 0.6667, 0.6667, 0.3865], ["Ga", 0.8333, 1.0, 0.3865], ["Ga", 0.6667, 0.1667, 0.3865], ["Ga", 0.8333, 0.5, 0.3865], ["Ga", 0.0, 0.8333, 0.3865], ["Ga", 1.0, 0.3333, 0.3865], ["N", 0.0, 0.5, 0.3743], ["N", 0.1667, 0.8333, 0.3743], ["N", 0.0, 0.0, 0.3743], ["N", 0.1667, 0.3333, 0.3743], ["N", 0.3333, 0.6667, 0.3743], ["N", 0.3333, 0.1667, 0.3743], ["N", 0.5, 0.5, 0.3743], ["N", 0.6667, 0.8333, 0.3743], ["N", 0.5, 0.0, 0.3743], ["N", 0.6667, 0.3333, 0.3743], ["N", 0.8333, 0.6667, 0.3743], ["N", 0.8333, 0.1667, 0.3743], ["Ga", 0.0, 0.5, 0.3369], ["Ga", 0.1667, 0.8333, 0.3369], ["Ga", 0.0, 0.0, 0.3369], ["Ga", 0.1667, 0.3333, 0.3369], ["Ga", 0.3333, 0.6667, 0.3369], ["Ga", 0.3333, 0.1667, 0.3369], ["Ga", 0.5, 0.5, 0.3369], ["Ga", 0.6667, 0.8333, 0.3369], ["Ga", 0.5, 0.0, 0.3369], ["Ga", 0.6667, 0.3333, 0.3369], ["Ga", 0.8333, 0.6667, 0.3369], ["Ga", 0.8333, 0.1667, 0.3369], ["N", 0.1667, 0.6667, 0.3247], ["N", 0.3333, 1.0, 0.3247], ["N", 0.1667, 0.1667, 0.3247], ["N", 0.3333, 0.5, 0.3247], ["N", 0.5, 0.8333, 0.3247], ["N", 0.5, 0.3333, 0.3247], ["N", 0.6667, 0.6667, 0.3247], ["N", 0.8333, 1.0, 0.3247], ["N", 0.6667, 0.1667, 0.3247], ["N", 0.8333, 0.5, 0.3247], ["N", 0.0, 0.8333, 0.3247], ["N", 1.0, 0.3333, 0.3247], ["H", 0.3333, 1.0, 0.3053], ["H", 0.1667, 0.1667, 0.3053], ["H", 0.3333, 0.5, 0.3053], ["H", 0.5, 0.8333, 0.3053], ["H", 0.6667, 0.6667, 0.3053], ["H", 0.6667, 0.1667, 0.3053], ["H", 0.8333, 0.5, 0.3053], ["H", 0.0, 0.8333, 0.3053], ["H", 1.0, 0.3333, 0.3053], ["Ga", 0.996, 0.498, 0.9952], ["Ga", 0.1633, 0.828, 0.9988], ["Ga", 0.009, 0.0029, 0.002], ["Ga", 0.1688, 0.3355, 0.9973], ["Ga", 0.3447, 0.6716, 0.9984], ["Ga", 0.341, 0.168, 0.9969], ["Ga", 0.5058, 0.4992, 0.9956], ["Ga", 0.6754, 0.8573, 0.0027], ["Ga", 0.4988, 0.9968, 0.0094], ["Ga", 0.6688, 0.328, 0.9979], ["Ga", 0.8321, 0.6716, 0.0008], ["Ga", 0.8159, 0.145, 0.0034], ["N", 0.1683, 0.6624, 0.0099], ["N", 0.3295, 0.9953, 0.012], ["N", 0.1759, 0.1719, 0.0112], ["N", 0.3379, 0.5003, 0.0104], ["N", 0.5017, 0.8328, 0.015], ["N", 0.5055, 0.3342, 0.0109], ["N", 0.666, 0.6771, 0.0107], ["N", 0.8477, 0.0019, 0.0159], ["N", 0.6639, 0.1656, 0.0149], ["N", 0.833, 0.502, 0.0105], ["N", 0.003, 0.8327, 0.0132], ["N", 0.9904, 0.3254, 0.0096], ["Ga", 0.1665, 0.6654, 0.048], ["Ga", 0.3292, 0.9997, 0.0499], ["Ga", 0.1688, 0.1688, 0.0486], ["Ga", 0.3346, 0.4996, 0.048], ["Ga", 0.4993, 0.8303, 0.0515], ["Ga", 0.5008, 0.334, 0.0481], ["Ga", 0.6655, 0.6668, 0.0486], ["Ga", 0.8355, 0.0, 0.0517], ["Ga", 0.6682, 0.1696, 0.0514], ["Ga", 0.8339, 0.5, 0.0483], ["Ga", 0.0, 0.8329, 0.0498], ["Ga", 0.0, 0.3336, 0.048], ["N", 0.0, 0.5, 0.0617], ["N", 0.1667, 0.8333, 0.0617], ["N", 0.0, 0.0, 0.0617], ["N", 0.1667, 0.3333, 0.0617], ["N", 0.3333, 0.6667, 0.0617], ["N", 0.3333, 0.1667, 0.0617], ["N", 0.5, 0.5, 0.0617], ["N", 0.6667, 0.8333, 0.0617], ["N", 0.5, 0.0, 0.0617], ["N", 0.6667, 0.3333, 0.0617], ["N", 0.8333, 0.6667, 0.0617], ["N", 0.8333, 0.1667, 0.0617], ["Ga", 0.0, 0.5, 0.0991], ["Ga", 0.1667, 0.8333, 0.0991], ["Ga", 0.0, 0.0, 0.0991], ["Ga", 0.1667, 0.3333, 0.0991], ["Ga", 0.3333, 0.6667, 0.0991], ["Ga", 0.3333, 0.1667, 0.0991], ["Ga", 0.5, 0.5, 0.0991], ["Ga", 0.6667, 0.8333, 0.0991], ["Ga", 0.5, 0.0, 0.0991], ["Ga", 0.6667, 0.3333, 0.0991], ["Ga", 0.8333, 0.6667, 0.0991], ["Ga", 0.8333, 0.1667, 0.0991], ["N", 0.1667, 0.6667, 0.1113], ["N", 0.3333, 1.0, 0.1113], ["N", 0.1667, 0.1667, 0.1113], ["N", 0.3333, 0.5, 0.1113], ["N", 0.5, 0.8333, 0.1113], ["N", 0.5, 0.3333, 0.1113], ["N", 0.6667, 0.6667, 0.1113], ["N", 0.8333, 1.0, 0.1113], ["N", 0.6667, 0.1667, 0.1113], ["N", 0.8333, 0.5, 0.1113], ["N", 0.0, 0.8333, 0.1113], ["N", 1.0, 0.3333, 0.1113], ["Ga", 0.1667, 0.6667, 0.1486], ["Ga", 0.3333, 1.0, 0.1486], ["Ga", 0.1667, 0.1667, 0.1486], ["Ga", 0.3333, 0.5, 0.1486], ["Ga", 0.5, 0.8333, 0.1486], ["Ga", 0.5, 0.3333, 0.1486], ["Ga", 0.6667, 0.6667, 0.1486], ["Ga", 0.8333, 1.0, 0.1486], ["Ga", 0.6667, 0.1667, 0.1486], ["Ga", 0.8333, 0.5, 0.1486], ["Ga", 0.0, 0.8333, 0.1486], ["Ga", 1.0, 0.3333, 0.1486], ["N", 0.0, 0.5, 0.1608], ["N", 0.1667, 0.8333, 0.1608], ["N", 0.0, 0.0, 0.1608], ["N", 0.1667, 0.3333, 0.1608], ["N", 0.3333, 0.6667, 0.1608], ["N", 0.3333, 0.1667, 0.1608], ["N", 0.5, 0.5, 0.1608], ["N", 0.6667, 0.8333, 0.1608], ["N", 0.5, 0.0, 0.1608], ["N", 0.6667, 0.3333, 0.1608], ["N", 0.8333, 0.6667, 0.1608], ["N", 0.8333, 0.1667, 0.1608], ["Ga", 0.0, 0.5, 0.1981], ["Ga", 0.1667, 0.8333, 0.1981], ["Ga", 0.0, 0.0, 0.1981], ["Ga", 0.1667, 0.3333, 0.1981], ["Ga", 0.3333, 0.6667, 0.1981], ["Ga", 0.3333, 0.1667, 0.1981], ["Ga", 0.5, 0.5, 0.1981], ["Ga", 0.6667, 0.8333, 0.1981], ["Ga", 0.5, 0.0, 0.1981], ["Ga", 0.6667, 0.3333, 0.1981], ["Ga", 0.8333, 0.6667, 0.1981], ["Ga", 0.8333, 0.1667, 0.1981], ["N", 0.1667, 0.6667, 0.2103], ["N", 0.3333, 1.0, 0.2103], ["N", 0.1667, 0.1667, 0.2103], ["N", 0.3333, 0.5, 0.2103], ["N", 0.5, 0.8333, 0.2103], ["N", 0.5, 0.3333, 0.2103], ["N", 0.6667, 0.6667, 0.2103], ["N", 0.8333, 1.0, 0.2103], ["N", 0.6667, 0.1667, 0.2103], ["N", 0.8333, 0.5, 0.2103], ["N", 0.0, 0.8333, 0.2103], ["N", 1.0, 0.3333, 0.2103], ["H", 0.3333, 1.0, 0.2298], ["H", 0.1667, 0.1667, 0.2298], ["H", 0.3333, 0.5, 0.2298], ["H", 0.5, 0.8333, 0.2298], ["H", 0.6667, 0.6667, 0.2298], ["H", 0.6667, 0.1667, 0.2298], ["H", 0.8333, 0.5, 0.2298], ["H", 0.0, 0.8333, 0.2298], ["H", 1.0, 0.3333, 0.2298], ["O", 0.7727, 0.5898, 0.6183], ["Sr", 0.5432, 0.8824, 0.8868], ["Sr", 0.2639, 0.9825, 0.6962], ["O", 0.088, 0.7615, 0.8617], ["Sr", 0.6264, 0.7445, 0.948], ["O", 0.0268, 0.3927, 0.8597], ["O", 0.7317, 0.4436, 0.8918], ["Sr", 0.9012, 0.2809, 0.6497], ["O", 0.8913, 0.2033, 0.5713], ["O", 0.3117, 0.7486, 0.813], ["Sr", 0.75, 0.4852, 0.9396], ["O", 0.7752, 0.7297, 0.6858], ["O", 0.6871, 0.5533, 0.8307], ["O", 0.61, 0.8497, 0.6615], ["Sr", 0.0683, 0.7346, 0.7372], ["O", 0.1153, 0.7152, 0.6931], ["O", 0.0364, 0.9119, 0.6312], ["O", 0.4427, 0.8413, 0.6234], ["O", 0.5813, 0.0964, 0.9082], ["Si", 0.1403, 0.0726, 0.6404], ["Sr", 0.0963, 0.0214, 0.7772], ["O", 0.4826, 0.5235, 0.5682], ["O", 0.2961, 0.7213, 0.9013], ["O", 0.9889, 0.1964, 0.9119], ["Sr", 0.7641, 0.0383, 0.7671], ["O", 0.4559, 0.1437, 0.8413], ["Sr", 0.1739, 0.8546, 0.9022], ["O", 0.9817, 0.8484, 0.9247], ["O", 0.6741, 0.7864, 0.9047], ["Sr", 0.6619, 0.0538, 0.5907], ["O", 0.217, 0.0923, 0.8929], ["Sr", 0.6197, 0.628, 0.645], ["O", 0.9004, 0.1567, 0.6885], ["O", 0.1599, 0.1675, 0.8273], ["Sr", 0.1202, 0.2313, 0.5871], ["O", 0.6927, 0.2823, 0.9654], ["Sr", 0.9022, 0.9669, 0.8938], ["Sr", 0.8882, 0.5449, 0.8462], ["O", 0.4286, 0.5818, 0.8041], ["Sr", 0.2158, 0.5744, 0.9389], ["O", 0.6948, 0.3502, 0.5735], ["O", 0.7753, 0.0659, 0.8606], ["O", 0.8768, 0.5051, 0.7385], ["Sr", 0.2847, 0.3611, 0.6574], ["O", 0.1285, 0.8287, 0.9638], ["Si", 0.4526, 0.7284, 0.8157], ["O", 0.9742, 0.2478, 0.7462], ["O", 0.4839, 0.7557, 0.8458], ["Sr", 0.514, 0.3805, 0.596], ["O", 0.7909, 0.2015, 0.8], ["Sr", 0.9117, 0.2397, 0.951], ["Sr", 0.0932, 0.1904, 0.7147], ["Sr", 0.1768, 0.2722, 0.8738], ["O", 0.0891, 0.9742, 0.7315], ["O", 0.0299, 0.0041, 0.5704], ["O", 0.6724, 0.8442, 0.574], ["Sr", 0.2146, 0.6311, 0.8582], ["Sr", 0.2446, 0.6701, 0.6603], ["O", 0.3286, 0.1914, 0.5718], ["Si", 0.5368, 0.9311, 0.6473], ["Sr", 0.9097, 0.623, 0.6622], ["O", 0.157, 0.3377, 0.9627], ["Sr", 0.9883, 0.4218, 0.7079], ["O", 0.443, 0.9549, 0.5706], ["O", 0.2439, 0.491, 0.6902], ["O", 0.4146, 0.3998, 0.8696], ["O", 0.0393, 0.5854, 0.8085], ["O", 0.3554, 0.1431, 0.9633], ["Sr", 0.1966, 0.1744, 0.9377], ["O", 0.0331, 0.5229, 0.636], ["Sr", 0.868, 0.8092, 0.5925], ["Sr", 0.5106, 0.632, 0.7001], ["Sr", 0.6314, 0.5967, 0.8739], ["O", 0.9897, 0.4911, 0.9601], ["O", 0.8467, 0.7098, 0.9655], ["O", 0.439, 0.9497, 0.6688], ["Sr", 0.6009, 0.0516, 0.8269], ["Sr", 0.9399, 0.4075, 0.774], ["Sr", 0.6889, 0.6718, 0.7928], ["O", 0.1481, 0.0862, 0.6719], ["Si", 0.1733, 0.7148, 0.7948], ["O", 0.1769, 0.5047, 0.5575], ["Si", 0.9934, 0.8429, 0.9549], ["O", 0.6617, 0.0899, 0.6387], ["O", 0.0635, 0.1649, 0.6322], ["Sr", 0.6504, 0.4214, 0.7164], ["O", 0.5029, 0.1704, 0.7068], ["Sr", 0.957, 0.2076, 0.8291], ["O", 0.7098, 0.0023, 0.9753], ["O", 0.1634, 0.8572, 0.7931], ["Sr", 0.5114, 0.0574, 0.9501], ["Sr", 0.9235, 0.5196, 0.5949], ["O", 0.5135, 0.4387, 0.6754], ["O", 0.5514, 0.5116, 0.962], ["Sr", 0.2553, 0.9703, 0.5924], ["Sr", 0.4347, 0.357, 0.8262], ["O", 0.4041, 0.5095, 0.6233], ["Sr", 0.546, 0.2393, 0.663], ["O", 0.3002, 0.1464, 0.6296], ["O", 0.8596, 0.8879, 0.7748], ["Sr", 0.4365, 0.6928, 0.7584], ["O", 0.6161, 0.8774, 0.731], ["O", 0.4026, 0.7231, 0.9655], ["O", 0.5704, 0.8487, 0.7969], ["O", 0.0673, 0.7473, 0.5688], ["Sr", 0.8022, 0.8099, 0.7303], ["Sr", 0.6442, 0.0569, 0.7015], ["Sr", 0.8693, 0.9551, 0.666], ["Sr", 0.4852, 0.2288, 0.8846], ["O", 0.1971, 0.6661, 0.7665], ["O", 0.5842, 0.5938, 0.7424], ["Sr", 0.2089, 0.9804, 0.8382], ["Sr", 0.8271, 0.2587, 0.8882], ["O", 0.7912, 0.3768, 0.6786], ["Sr", 0.4144, 0.6669, 0.5908], ["O", 0.0041, 0.9874, 0.9665]]}, "definitions": "The barrier for holes is the channel's valence edge less the insulator's, and that for electrons is the insulator's conduction edge less the channel's. By our own rule, the glass's valence edge passes over one filled level for every 20 anions, which in oxides usually puts it 0.2 to 0.7 eV under the highest, and with nitrogen can put it further. Its conduction edge passes over up to as many empty levels that are spread over fewer than ten atoms.", "run_times": ["r²SCAN and HSE06 on the channel's crystal (4 atoms): 11 s on 16 vCPUs (Intel Xeon).", "melt, quench and vibrations of the glass with PET-MAD, 6 runs (103 atoms): 1,619 to 1,664 s each on 4 vCPUs (AMD EPYC).", "r²SCAN relaxation of the glass in the DFT code, 6 runs (103 atoms): 164 to 720 s each on 16 vCPUs (AMD EPYC, Intel Xeon).", "levels of the glass in the DFT code, once with HSE06 and twice with dielectric-dependent PBE0, 6 runs (103 atoms): 266 to 634 s each on 16 vCPUs (AMD EPYC, Intel Xeon).", "melt and quench of the insulator on the channel with PET-MAD, 10 runs (284 atoms): 746 to 1,723 s each on 16 vCPUs (AMD EPYC, Intel Xeon).", "r²SCAN relaxation of the stack in the DFT code, 10 runs (374 atoms): 569 to 1,271 s each on 16 vCPUs (AMD EPYC, Intel Xeon)."]}